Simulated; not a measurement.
{"step": "SiH2I2* → SiH2I* + I*", "covered_by": "Si*, 12 in the cell, or 7.6 a nm²", "face": "IrSi(011)", "about": "Part of a network of reactions for the thermal atomic layer deposition of IrSi on itself. The slab was cut from the crystal at rev-vdW-DF2's lattice (a = 5.556, b = 3.295, c = 6.265 Å), and is 7.4 Å thick, with its lowest 50% of atoms held and Si outermost. In rev-vdW-DF2 it had the lowest surface energy, by only 1 to 3%, of 38 endings of 9 low-index faces that aren't polar, each in its smallest cell, at chemical potentials midway between those of the film's equilibria with its two neighbouring solids. In rev-vdW-DF2's tests of this slab with Cl, CO and an adatom, a finer k-mesh than the energies' moved an energy of adsorption by up to 0.03 eV (1.6%), and more held layers by 0.07 eV (4.1%), where the percentages are of those energies' mean size.", "method": "Plane-wave PAW DFT in our DFT code. rev-vdW-DF2 made the structures and vibrations, from starts that learned potentials proposed, and r²SCAN+rVV10, optB88-vdW and RPBE are single points on those structures. optB88-vdW is close kin to rev-vdW-DF2, so their agreement shows little. RPBE has no dispersion, so it binds large fragments too weakly, to the slab and to each other. A star marks what is adsorbed. Energies are electronic, with no zero-point energy unless they say so. PET-MAD ran with D3 dispersion. The slab is Ir48Si48, with its lowest 48 atoms held, in a cell of 1.57 nm² by 27.5 Å, with a dipole correction. Its k-mesh is 2×2 shifted for structures and 2×2 shifted for energies, which are extrapolated from a Gaussian smearing of 0.2 eV. Each energy had a search for lower electronic states. rev-vdW-DF2's also tested for a magnet, and the other methods have spin only where it found one. In a bond or a structure the slab's atoms are marked (s) and the layer's (l), and z is from the slab's highest atom under the layer alone. Atoms count as bonded within 1.22 times the sum of their covalent radii plus 0.1 Å, and hollows of different stacking aren't told apart. Wavenumbers are with the slab held still, so by the reduced mass the stretch of a bond to one of its atoms is too low, by up to about half where that atom is much the lighter. The layer is held still too, so the stretch of a heavy atom's bond to one of its light atoms can be several times too low. The layer serves as the surface. Its atoms stay near their places in the lowest arrangement found in which all touch the slab, and none of the slab's moves by over about 1.8 Å. Each energy is taken against that layer alone. Whatever the equation names is added to the whole layer. Whether such a layer would form, or last at a process's temperature, isn't tested here. Each reactant and product is at its lowest found, in a cell of its own with the whole layer. But SiH2I2* was sought by landing the free molecule, so a lower form may lie behind a barrier. A path may pass through such a form, and the values still count from the given one.", "the_layer_alone_in_rev-vdW-DF2": {"copies_by_their_bonds": {"Si to 2 Ir and 1 Si": 8, "Si to 2 Ir": 4}, "contacts_of_bonding_length_between_copies": {"Si–Si": 12}}, "search": "The learned potential PET-MAD began 18 scans and 40 guesses with the bonds half made, and refined the lowest. DFT tried 3 of its lowest paths, and a lower one may exist. Moves between sites are taken to be faster than the step.", "known_errors": ["Against 15 barriers of small molecules on Ru, Rh, Ir and NiAl, derived from measurements (three are those of functionals that match molecular beams, one of them RPBE), the mean absolute error was 0.41 eV (46% of the mean size) in rev-vdW-DF2, 0.50 (55%) in r²SCAN+rVV10, 0.35 (39%) in optB88-vdW and 0.16 (18%) in RPBE. On average rev-vdW-DF2 put the 7 from the gas 0.56 eV (77%) too low, the 5 splittings on the surface 0.29 eV (31%) too low and the 3 recombinations 0.28 eV (22%) too high. In rev-vdW-DF2, 29 differences between them of over 0.2 eV (0.87 on average) were 58% off, and 86% had the right sign. So rev-vdW-DF2 missed our pass mark (0.2 eV and 25%, with differences under 50% off and 85% right in sign). RPBE met it. Trends between faces are barely tested. No measured case had a halogen, a precursor or a large ligand, or was on Mo or a silicide.", "That check is of clean faces. Among spectators only two values were checked, water's binding among O on Ru and CO's barrier to burning among O on Rh (with 0.44 of a layer, against the measured 0.5), and the mean absolute error was 0.18 eV (20% of the mean size) in rev-vdW-DF2, 0.33 (37%) in r²SCAN+rVV10, 0.18 (21%) in optB88-vdW and 0.27 (30%) in RPBE. These are too few for a pass.", "A lower arrangement may exist. A fragment that is no step's reactant has seldom had such a start.", "Of 161 random states and tops on covered faces, a search twice as long from another seed found one lower by over 0.1 eV for 29 (18%), by 1.12 eV at most, and only a higher one for 25. It found one for 1 of the 2 that had none.", "In 14 random cases with no spin in the narrower cells, VASP's r²SCAN+rVV10 gave the saddles' heights over their two ends within 0.008 eV of this program's on average (1.0% of their mean size), and 0.04 eV at worst."], "outcome": "The top is a saddle that was converged on DFT's forces, with a negative curvature along its mode. DFT relaxations from its two sides gave the structures before and after it. Those could stop at 0.05 eV/Å, so either may be a shelf and no true minimum. It's the highest point of a path of several stages, not all of which DFT followed. The reactants are still whole on both sides of this saddle, so it only changes how they're bound. ", "top_above_the_reactants_eV": {"covered": {"rev-vdW-DF2": 0.09, "r²SCAN+rVV10": 0.11, "optB88-vdW": 0.12, "RPBE": 0.24, "range": "0.15 eV, 107% of their mean size (0.03 eV without RPBE)"}}, "top_above_the_free_molecule_eV": {"covered": {"rev-vdW-DF2": -0.52, "r²SCAN+rVV10": -0.51, "optB88-vdW": -0.58, "RPBE": 0.5, "range": "1.08 eV, 205% of their mean size (0.07 eV without RPBE)", "signs": "differ, but only by RPBE's"}}, "top_above_the_products_eV": {"covered": {"rev-vdW-DF2": 1.17, "r²SCAN+rVV10": 1.39, "optB88-vdW": 1.23, "RPBE": 1.2, "range": "0.22 eV, 18% of their mean size (0.22 eV without RPBE)"}}, "reaction_energy_eV": {"covered": {"rev-vdW-DF2": -1.08, "r²SCAN+rVV10": -1.28, "optB88-vdW": -1.11, "RPBE": -0.96, "range": "0.32 eV, 29% of their mean size (0.20 eV without RPBE)", "signs": "agree"}, "clean": {"rev-vdW-DF2": -1.94, "r²SCAN+rVV10": -2.22, "optB88-vdW": -1.77, "RPBE": -1.88}}, "rates": {"about": "By transition-state theory, at kT/h over the highest in free energy of the top and the two sides, with no tunnelling, diffusion or count of equivalent paths. Where two fragments meet, a constant is per site, and is to be multiplied by both coverages. The adsorbate's atoms vibrate harmonically on a rigid slab, with imaginary modes and those under 50 cm⁻¹ raised to that, which understates the entropy of what is loosely bound. They leave out the layer's own vibrations and the entropy of its arrangements.", "°C": [200, 300, 400], "forward": {"rev-vdW-DF2_zero_point_change_to_the_top_eV": -0.01, "rev-vdW-DF2_prefactor_over_the_top_at_300_°C_per_s": "1.7e+12", "log10_rate_constant_per_s": {"rev-vdW-DF2": [11.4, 11.6, 11.7], "r²SCAN+rVV10": [11.1, 11.3, 11.5], "optB88-vdW": [11.1, 11.3, 11.5], "RPBE": [9.8, 10.2, 10.5], "range": [1.6, 1.4, 1.2], "range_without_RPBE": [0.3, 0.3, 0.2]}}, "backward": {"rev-vdW-DF2_zero_point_change_to_the_top_eV": 0.0, "rev-vdW-DF2_prefactor_over_the_top_at_300_°C_per_s": "2.8e+12", "log10_rate_constant_per_s": {"rev-vdW-DF2": [0.0, 2.2, 3.7], "r²SCAN+rVV10": [-2.4, 0.2, 2.0], "optB88-vdW": [-0.6, 1.7, 3.3], "RPBE": [-0.4, 1.9, 3.4], "range": [2.4, 2.0, 1.7], "range_without_RPBE": [2.4, 2.0, 1.7]}}, "from_the_gas": {"about": "Of an ideal gas that is trapped at every collision, and then either leaves or takes this step, on 15 sites a nm².", "collisions_per_site_and_s_at_10_Pa": [4800.0, 4400.0, 4000.0], "log10_chance_per_collision": {"rev-vdW-DF2": [-0.1, -0.5, -0.9], "r²SCAN+rVV10": [-0.1, -0.5, -0.9], "optB88-vdW": [0.0, -0.2, -0.5], "RPBE": [-10.4, -9.3, -8.5], "range": [10.4, 9.1, 8.0], "range_without_RPBE": [0.1, 0.3, 0.4]}}}, "in_rev-vdW-DF2": {"apart": {"SiH2I2*": "no bond to the slab", "I*": "I to 1 Si", "SiH2I*": "Si to 1 Si"}, "along_the_path": {"before": {"eV_against_the_top_on_the_structures_mesh": -0.09, "parting_Si2–I5_Å": 2.48, "bonded": "no bond to the slab"}, "top": {"eV_against_the_top_on_the_structures_mesh": 0.0, "parting_Si2–I5_Å": 2.52, "bonded": "no bond to the slab"}, "after": {"eV_against_the_top_on_the_structures_mesh": -1.03, "parting_Si2–I5_Å": 2.81, "bonded": "I to 1 Si (×2); Si to 1 Si"}}, "at_the_top": {"bonds_to_the_slab_Å": "none, and the nearest contact is 2.97 Å", "own_bonds_Å": {"I1–Si2": 2.52, "Si2–H3": 1.49, "Si2–H4": 1.49, "Si2–I5": 2.52}, "bader_charge_e": -0.07, "bader_charges_e": {"I1": -0.46, "Si2": 2.09, "H3": -0.63, "H4": -0.62, "I5": -0.45}, "work_function_eV": {"the_layer_alone": 4.72, "with_it": 4.77}, "wavenumbers_cm-1": "72i 13 19 22 57 65 77 255 331 459 604 777 897 2128 2151", "structure_Å": "I1 0.00 0.00 3.73; Si2 -2.34 0.89 4.01; H3 -2.32 1.06 5.49; H4 -3.36 -0.12 3.65; I5 -3.10 3.22 3.41"}}, "notes": ["SiH2I2* is bound differently on the clean face (I to 1 Si), so the two faces' values are of unlike states.", "SiH2I2* is taken as it lands from the gas, with no full bond from its Si to the slab. A form with one may be much lower, and may be the one in which it lands on another face.", "On the clean face, the saddle's mode hardly changes the reacting Si–I distance, so it's mainly another motion, such as a turn, a slide or an approach to the slab.", "In RPBE the reactant lies above the free molecule at this structure, so barriers and rates from that state mean little there."], "doubts": ["Some of these results are doubtful; see the notes after them."], "notes_on_the_results": {"doubts": ["In rev-vdW-DF2 1 of 5 starts of SiH2I2* on the clean face didn't stay as they were. The lowest of those became SiHI2* + H*, 1.28 eV below the given state, which may be short-lived.", "On PET-MAD 29 of 112 starts of SiH2I2* on the clean face broke up, so it may split as it lands. Its state is only the lowest that stayed whole.", "I* moves an atom of the slab or the layer by 0.84 Å, so it doesn't simply lie on the face as that was cut.", "In rev-vdW-DF2 1 of 4 starts of SiH2I* on the clean face didn't stay as they were. The lowest of those became SiH2* + I*, 0.14 eV below the given state, which may be short-lived."]}, "run_times": ["a search for a fragment's layers with the learned potential PET-MAD (132 atoms): 5,184 s on 16 vCPUs (AMD EPYC).", "anneals by molecular dynamics, and relaxations with a learned potential, and not DFT (108 atoms): 85 s on one shared H100.", "relaxations with a learned potential, and not DFT (108 atoms): 2 s on one shared H100.", "rev-vdW-DF2 relaxation of a slab in our DFT code, 4 runs (108 atoms): 117 to 162 s each on 16 vCPUs (AMD EPYC).", "rev-vdW-DF2 single point on a slab in our DFT code, with a search for lower electronic states, 4 runs (108 to 113 atoms): 28 to 1,047 s each on 16 vCPUs (AMD EPYC, Intel Xeon).", "a search for a fragment's poses with the learned potential PET-MAD (113 atoms): 619 s on 16 vCPUs (AMD EPYC).", "a search for a step's saddles with the learned potential PET-MAD (113 atoms): 1,511 s on 16 vCPUs (AMD EPYC).", "rev-vdW-DF2 search for a saddle and its ends in our DFT code, with the learned potential PET-MAD choosing the steps (113 atoms): 7,936 s on 16 vCPUs (Intel Xeon).", "r²SCAN+rVV10 single point on a slab in our DFT code, with a search for lower electronic states, 2 runs (108 to 113 atoms): 169 to 255 s each on 16 vCPUs (AMD EPYC, Intel Xeon).", "optB88-vdW single point on a slab in our DFT code, with a search for lower electronic states, 2 runs (108 to 113 atoms): 62 to 82 s each on 16 vCPUs (Intel Xeon).", "RPBE single point on a slab in our DFT code, with a search for lower electronic states, 2 runs (108 to 113 atoms): 29 to 67 s each on 16 vCPUs (AMD EPYC, Intel Xeon).", "rev-vdW-DF2 force constants of an adsorbate by finite differences in our DFT code (113 atoms): 615 s on 16 vCPUs (AMD EPYC)."]}